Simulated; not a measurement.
{"formula": "Cu3GaSe4", "space_group": "I-42m", "property": "band gap", "method": {"name": "HSE06, without phonons or spin–orbit coupling", "program": "dft", "known_error": "In our tests HSE06 closed several narrow gaps, of up to 0.3 eV, and an optical one of 0.75 eV. A zero can also be false where the real crystal has a lower symmetry."}, "notes": ["The calculation keeps the crystal's symmetry, so it could miss a gap that needs orbitals or charges to order, or atoms to pair."], "structure": {"cell": {"a": 5.488, "c": 11.137}, "sites": [["Cu", "2a", 0, 0, 0], ["Cu", "4d", 0, 0.5, 0.25], ["Ga", "2b", 0, 0, 0.5], ["Se", "8i", 0.2461, 0.2461, 0.1268]], "relaxed_in": "r²SCAN", "starting_structure": "a calculated one from the Open Quantum Materials Database"}, "values": {"band_gap_eV": 0.0}, "ground_state": {"method": "r²SCAN", "program": "dft", "energy_above_hull_meV_per_atom": 0, "band_gap_eV": 0.0, "magnetic_order": "none"}, "run_times": {"this_property": ["HSE06 single point with band energies (8 atoms, 5×5×5 k-mesh, bands at 7 k-points): 79 s on 16 vCPUs (AMD EPYC).", "HSE06 single point (8 atoms, 5×5×5 k-mesh): 25 s on 16 vCPUs (AMD EPYC).", "Together these used 28 vCPU-minutes."]}}